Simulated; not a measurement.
{"formula": "RbFe(SeO3)(SeO4)", "space_group": "R-3m", "property": "band gap", "method": {"name": "HSE06, without phonons or spin–orbit coupling", "program": "dft", "known_error": "In our tests on 44 magnetic insulators of 3d metals, HSE06 missed the measured gap, mostly an edge of absorption, by 0.7 eV on average, and was usually too wide."}, "notes": ["Whether the gap is direct is judged in the zone of the magnetic cell, which is twice as large as the crystal's primitive cell and folds its bands.", "Excitations within a partly filled d shell can absorb light far below this gap.", "The remaining notes are on the crystal's structure and ground state.", "r²SCAN+U can choose the wrong magnetic order, or give one to a crystal that really has none."], "caution": "The crystal's structure or ground state is in some doubt; see the notes after the results.", "structure": {"cell": {"a": 5.447, "c": 40.867}, "sites": [["Rb", "3a", 0, 0, 0], ["Rb", "3b", 0, 0, 0.5], ["Fe", "6c", 0, 0, 0.0981], ["Se", "6c", 0, 0, 0.2289], ["Se", "6c", 0, 0, 0.385], ["O", "6c", 0, 0, 0.3455], ["O", "18h", 0.1594, 0.8406, 0.791], ["O", "18h", 0.1646, 0.8354, 0.6012]], "relaxed_in": "r²SCAN+U (U = 2.5 eV on Fe)", "starting_structure": "a measured one from the Crystallography Open Database"}, "values": {"band_gap_eV": 3.67, "gap_type": "indirect, but nearly direct", "least_direct_gap_eV": 3.69, "sizes_of_the_largest_moments_within_atomic_spheres_μB": {"Fe": 4.03, "O": 0.11}}, "ground_state": {"method": "r²SCAN+U", "program": "dft", "energy_above_hull_meV_per_atom": 0, "band_gap_eV": 2.65, "magnetic_order": "antiferromagnetic"}, "notes_on_the_results": {"notes": ["The remaining notes are on the crystal's structure and ground state.", "A non-collinear magnetic order, of which none was calculated, is likely to be lower."]}, "run_times": {"this_property": ["HSE06 single point with band energies (44 atoms, 15 k-points, bands at 6 k-points, spin-polarised): 99 s on 32 vCPUs (AMD EPYC)."]}}